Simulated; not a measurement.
{"property": "adsorption energy", "adsorbate": "MeNH2", "adsorbate_name": "methylamine", "adsorbate_formula": "CH5N", "surface": "bare monoclinic ZrO₂(-111)", "series": ["Adsorption of ammonia and the methylamines on bare monoclinic ZrO₂(-111), changing the number of methyl groups", "Adsorption of ammonia and the primary amines, RNH2, on bare monoclinic ZrO₂(-111), changing the group R", "Adsorption of MeNH2 on bare oxides, changing the oxide"], "definition": "The energy of the slab with one adsorbate, less those of the relaxed clean slab and the free adsorbate, so that a negative one means binding. It has no zero-point, thermal or spin–orbit term.", "method": "Plane-wave PAW DFT, with a dipole correction and Gaussian smearing of 0.01 eV, extrapolated to none. r²SCAN+rVV10 relaxed the slabs at a cutoff of 570 eV with the Γ point. rev-vdW-DF2, RPBE-D3, HSE06-D3 and ωB97M-V are self-consistent single points on those structures, at 510 eV (570 for ωB97M-V). D3 is the dftd3 library's, with zero damping for RPBE and Becke–Johnson damping for HSE06. The free adsorbate is in a box, at Γ. The DFT code's cutoffs are the middle of a smooth edge, and its single points have its search for lower electronic states. The slab's runs have no spin, and that with the adsorbate was tested for a magnetic state.", "slab": "The slab was cut from the bulk crystal, with 3 trilayers, of which the lowest is held. Its back is bare and relaxed. Its cell has 72 O and 36 Zr, and one adsorbate on one side, which is 0.75 per nm².", "search": "The learned potential PET-MAD with D3 proposed poses from 80 starts and 48 further moves. DFT took a few steps in 10 trials, and went on to relax 4. The search was for the whole molecule, and didn't look for its reactions, whose products may lie much lower. Starts were put in contact, so a barrier may lie between the gas and a structure here.", "known_errors": "Against 25 measured energies of small molecules on bare MgO, TiO₂ and ZnO, r²SCAN+rVV10 passed our check. It missed them by 0.12 eV on average (20% of their mean), always binding too strongly, and changes between like cases by 0.08 eV (23%). The other methods' errors in the energies were 9% in rev-vdW-DF2, 17% in RPBE-D3, 24% in HSE06-D3 and 19% in ωB97M-V. In 76 adsorptions of molecules on silicon and, less often, its oxide and nitride, mostly weak ones, the mean differences from our values corrected to CCSD(T) were 8% (0.05 eV) for r²SCAN+rVV10, 10% for rev-vdW-DF2, 12% for ωB97M-V, 15% for RPBE-D3 and 17% for HSE06-D3. In 70 random cases, two searches that were at least as thorough as this one differed by over 0.05 eV in five (by up to 1.2 eV, or about 50%), and in a sixth only one of them found a minimum with the molecule whole. So a lower structure is missed in a few per cent or more. In 25 cases, 1.3 to 2 times the area moved the energy by 0.02 eV on average (1%), and 0.19 at most. In 27 cases on nine crystalline faces, a slab half as thick again moved it by 0.01 eV on average (1%) and 0.08 at most, but on rutile TiO₂(110) the thickness moved it by up to 0.3 eV (12%).", "adsorption_energy_eV": {"r²SCAN+rVV10": -1.49, "rev-vdW-DF2": -1.36, "RPBE-D3": -1.32, "HSE06-D3": -1.51, "ωB97M-V": -1.53}, "agreement": "The 5 functionals agree on the sign. They span 0.21 eV, or 14% of r²SCAN+rVV10's value.", "log10_of_the_desorption_rate_per_s": {"about": "Only an estimate, which takes the binding energy for the barrier. Its prefactor of 1e15 per second is assumed, and could be off by two or three powers of ten. Each 0.1 eV of error in the energy is about another, and r²SCAN+rVV10 mostly binds too strongly, so the true rate is probably higher, and may lie outside the range. A reaction may come first.", "150 °C": {"r²SCAN+rVV10": -3, "range_over_the_functionals": [-3, -1]}, "300 °C": {"r²SCAN+rVV10": 2, "range_over_the_functionals": [2, 3]}}, "in_r²SCAN+rVV10": {"geometry": {"about": "A bond here is a distance within 0.4 Å of the sum of two covalent radii, or 0.3 Å with H.", "binding": "Its N is bonded to 1 Zr of the surface. It donates 1 hydrogen bond.", "bonds_to_the_surface": {"adsorbate N (which had bonds to 1 C and 2 H) to surface Zr (which had bonds to 6 O)": {"ang": [2.38], "bond_index_ICOBI": [0.39]}}, "hydrogen_bonds_ang": [{"adsorbate N–H···O": 1.98}], "height_of_its_lowest_N_over_the_outermost_O_ang": 0.95, "its_most_changed_bonds_free_and_adsorbed_ang": {"N–H": [[1.012, 1.032], [1.012, 1.015]], "C–N": [[1.462, 1.473]], "C–H": [[1.098, 1.092], [1.09, 1.092], [1.09, 1.09]]}, "angles_free_and_adsorbed_deg": {"at its bonded N": [[106.2, 110.2, 110.2], [107.7, 108.9, 110.6]]}, "largest_move_in_the_slab_but_for_H_ang": {"O": 0.32}, "shortest_distance_to_its_periodic_images_ang": 9.11}, "parts_of_the_energy_eV": {"straining_the_slab": 0.26, "straining_the_adsorbate": 0.03, "joining_the_two_in_those_shapes": -1.78}, "rVV10's_term_within_the_whole_eV": -0.25, "bader_charges_e": {"net_on_the_adsorbate's_atoms": 0.07, "at_its_closest_bonds_before_and_after": {"adsorbate N (which had bonds to 1 C and 2 H)": [-1.03, -1.15], "surface Zr (which had bonds to 6 O)": [2.65, 2.66]}}, "dipole_of_the_free_adsorbate_debye": 1.31, "shift_of_the_vacuum_level_on_adsorption_eV": -0.56, "structure": {"about": "In Å, from the slab's nearest atom, with z along the outward normal.", "cell_ang": [[11.97, 0.0, 0.0], [-4.981, 11.115, 0.0], [0.0, 0.0, 26.0]], "adsorbate": ["C 0.34 3.21 1.77", "N 1.31 2.47 0.95", "H 0.33 2.86 2.81", "H 0.57 4.28 1.75", "H -0.66 3.06 1.36", "H 0.99 1.49 0.85", "H 2.22 2.45 1.40"], "nearest_atoms_of_the_slab": ["O 0.00 0.00 0.00", "Zr 1.65 2.99 -1.35", "O 3.64 2.56 -0.58", "O -0.36 2.42 -1.25", "O -2.72 2.68 -0.43", "O 0.51 4.77 -1.06", "Zr -1.52 4.21 -1.21", "O 2.08 0.99 -1.94", "Zr -1.58 0.77 -0.95", "Zr 1.06 -0.94 -1.44", "O 2.93 -1.02 -0.44", "O 0.63 7.30 0.00", "Zr 4.15 0.52 -1.18"]}}, "orbital_levels_from_the_vacuum_eV": {"about": "A thin slab's edges differ from a thick crystal's, and may be those of either face. An empty level within 1.2 eV of the vacuum is left out.", "r²SCAN+rVV10": {"clean_slab_over_the_whole_zone": {"highest_filled": -6.85, "lowest_empty": -2.74}, "free_adsorbate": {"highest_filled": -5.67}, "with_the_adsorbate_on_the_mesh": {"highest_filled": -6.32, "lowest_empty": -2.15, "shares_of_those_on_the_adsorbate": [0.0, 0.0]}}, "HSE06": {"clean_slab_over_the_whole_zone": {"highest_filled": -7.54, "lowest_empty": -2.34}, "free_adsorbate": {"highest_filled": -6.5}, "with_the_adsorbate_on_the_mesh": {"highest_filled": -7.01, "lowest_empty": -1.75, "shares_of_those_on_the_adsorbate": [0.0, 0.0]}}}, "runs_below": "They are those on the slab with its adsorbate, and any that ran out of memory. The references' had like inputs, and are left out with their warnings. The first steps were stopped after six on purpose, which the DFT code can call a failure.", "run_times": ["search for poses with the learned potential PET-MAD-S 1.6.0 and D3 (115 atoms): 1,628 s on 16 vCPUs (AMD EPYC).", "r²SCAN+rVV10 first steps from several poses in the DFT code, 3 runs (115 atoms): 212 to 390 s each on 8 vCPUs (AMD EPYC, Intel Xeon).", "r²SCAN+rVV10 relaxation, 3 runs (115 atoms): 45 to 821 s each on 8 vCPUs (AMD EPYC, Intel Xeon).", "r²SCAN+rVV10 single point, 2 runs (115 atoms): 191 to 283 s each on 8 vCPUs (AMD EPYC, Intel Xeon).", "rev-vdW-DF2 and RPBE single points (115 atoms): 134 s on 8 vCPUs (Intel Xeon).", "HSE06 single point (115 atoms): 591 s on 8 vCPUs (Intel Xeon).", "run in the DFT code that needed more memory: 2,237 s on 8 vCPUs (Intel Xeon).", "ωB97M-V single point (115 atoms): 1,357 s on 16 vCPUs (AMD EPYC)."]}